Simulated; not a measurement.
{"material": "amorphous Si₄₇N₄₃O₁₀ at 2.877 g/cm³", "nominal_atomic_percent": {"N": 43.0, "O": 10.0, "Si": 47.0}, "how_its_cells_were_made": "Learned potentials (NEPs) cooled 6 melts of about 100 atoms (starting temperature 4000 to 4600 K) at 7.3 to 120 K/ps, at the stated density. Of several coolings of each, the amorphous one of lowest energy was annealed by the learned potential PET-MAD. The amorphous ones were 5 from NEP89 and 1 from the NEP fitted to PBEsol. VASP, in r²SCAN+rVV10 without spin, then relaxed each glass's atoms at 0 K. Springs hindered gas molecules from forming while it was hot. The density is an input. So fast a quench leaves far more dangling bonds than a real film has, and the composition may really crystallise or unmix.", "cell": "Number 2 of 6. One cell's values scatter about the glass's.", "atoms_in_the_cell": {"N": 44, "O": 10, "Si": 48}, "structure": {"method": "A learned potential's quench, last relaxed in r²SCAN+rVV10 by our DFT code.", "cubic_cell_side_angstrom": 10.703, "positions_angstrom": {"N": [[9.26, 9.63, 7.98], [10.53, 1.19, 9.11], [3.29, 0.74, 3.05], [1.91, 2.81, 7.94], [2.57, 1.97, 5.23], [4.03, 9.05, 9.04], [10.26, 1.19, 1.23], [8.03, 8.14, 10.33], [10.24, 8.97, 5.37], [2.15, 7.74, 10.2], [5.19, 0.69, 5.02], [8.05, 0.33, 10.04], [6.57, 6.58, 5.12], [1.41, 9.6, 8.26], [9.63, 9.44, 2.55], [0.69, 0.42, 3.77], [2.55, 4.71, 4.09], [9.62, 6.47, 1.42], [7.66, 2.05, 5.1], [4.81, 3.01, 7.91], [3.13, 4.6, 1.53], [8.43, 7.13, 7.1], [5.64, 6.65, 7.93], [1.14, 2.97, 2.68], [1.2, 3.2, 10.65], [6.63, 1.41, 7.44], [4.1, 9.08, 1.27], [7.06, 3.06, 9.67], [7.33, 5.64, 0.56], [0.47, 0.65, 6.52], [3.38, 4.55, 6.33], [7.12, 4.39, 6.9], [3.78, 0.46, 7.35], [2.51, 0.85, 9.7], [5.67, 8.47, 3.6], [3.49, 7.06, 4.9], [4.59, 3.09, 3.66], [5.2, 0.99, 9.78], [1.52, 9.82, 1.44], [5.06, 7.02, 10.49], [5.39, 5.65, 3.1], [7.45, 9.71, 5.81], [3.37, 4.86, 9.31], [2.51, 9.75, 5.43]], "O": [[0.35, 3.29, 5.82], [0.29, 7.23, 8.09], [2.62, 7.46, 7.25], [5.6, 3.73, 1.17], [6.61, 9.27, 8.43], [9.13, 4.65, 5.18], [9.98, 4.94, 7.67], [9.49, 3.86, 1.34], [0.87, 5.88, 5.75], [4.79, 8.76, 6.51]], "Si": [[3.61, 0.4, 5.67], [10.44, 4.75, 6.13], [3.29, 8.33, 6.01], [9.55, 7.3, 10.59], [8.22, 10.34, 3.02], [1.26, 2.16, 6.49], [5.3, 8.41, 8.04], [7.24, 8.76, 4.33], [0.17, 10.57, 2.21], [9.78, 0.3, 10.47], [3.8, 8.2, 10.52], [6.48, 0.78, 1.86], [5.08, 6.95, 4.2], [2.48, 5.74, 5.43], [7.68, 3.79, 5.33], [1.64, 7.94, 8.52], [0.08, 2.82, 1.29], [9.6, 6.43, 8.3], [6.55, 3.14, 7.95], [4.96, 5.73, 9.32], [8.01, 9.51, 9.25], [8.84, 8.83, 6.53], [2.9, 3.8, 0.02], [6.93, 6.2, 6.81], [6.38, 4.39, 10.55], [2.92, 10.34, 8.6], [3.79, 1.46, 0.0], [10.7, 10.58, 8.02], [4.9, 1.38, 3.44], [0.94, 8.32, 0.63], [3.13, 10.5, 1.58], [3.33, 3.84, 7.9], [5.74, 9.02, 1.93], [6.81, 0.72, 5.88], [8.3, 1.88, 3.43], [1.28, 2.03, 9.38], [1.87, 1.63, 3.55], [0.36, 6.75, 2.38], [5.02, 1.32, 8.1], [1.75, 4.65, 2.63], [3.47, 3.54, 4.9], [0.77, 10.2, 5.25], [7.01, 5.31, 3.77], [6.78, 1.43, 10.35], [6.69, 7.32, 0.44], [8.55, 5.19, 1.73], [9.69, 8.17, 3.85], [4.62, 4.32, 2.36]]}}, "density": {"method": "It's an input.", "g_per_cm3": 2.88}, "pressure": {"method": "The static pressure at that density, in r²SCAN+rVV10 by our DFT code.", "known_error": "It was within 1.5 GPa of VASP's in 19 films. It depends on the quench, and isn't a prediction of a deposited film's stress.", "gpa": -2.0}, "thermal_conductivity": {"method": "Calculated by the harmonic theory of Allen and Feldman, in r²SCAN+rVV10 without spin, by our plane-wave PAW DFT code. That relaxed the cell's atoms again at its volume, to 0.003 eV/Å, and found its force constants by perturbation theory, at 500 eV and the k-point (¼, ¼, ¼). They were interpolated to 4×4×4 wavevectors, with the long-ranged forces of the Born charges. A mode's diffusivity sums its couplings to the others by the heat flux, and we gave that sum's delta function a Gaussian's standard deviation of 1.6 meV, which is four spacings of the lower half of the modes. The modes have Bose–Einstein statistics, and the structure is frozen at every temperature. Anharmonicity, the long free paths of sound waves, any electrons' heat and a film's interfaces are left out.", "known_error": "It failed its check, and can read far too low. For 17 films of silicon nitride, silicon and carbon at room temperature, it gave a median 0.7 of the measured value, and 0.4 to 1.0 for eight in ten. It told them apart no better than one constant does. Hydrogenated silicon came out at a third of the measured value, and a bulk diamond-like carbon at under a tenth. Three carbon films read 0.8 to 1.5 at room temperature, and 0.4 to 0.9 at 100 K.", "cautions": ["Some of these results are doubtful; see the notes after them."], "at_300_k_w_per_m_k": 1.15, "along_x_y_and_z_at_300_k_w_per_m_k": [1.12, 1.13, 1.19], "by_temperature_w_per_m_k": {"100 K": 0.449, "150 K": 0.709, "200 K": 0.902, "250 K": 1.04, "300 K": 1.15, "400 K": 1.28, "500 K": 1.37, "600 K": 1.42}, "notes_on_the_results": {"cautions": ["In this cell, halving or doubling the Gaussian changes the value at 100 K by 13%."]}}, "dielectric_response": {"method": "Perturbation theory in r²SCAN+rVV10 by our DFT code, on a shifted 2×2×2 mesh, with the ions' part from the harmonic modes at Γ. One soft mode can dominate that part in a cell.", "known_error": "These weren't checked against measurements, and defect levels in a quenched cell's gap can inflate them. In 16 cells the electronic constant was a median 7% above that of a method in VASP, and the static one 11%.", "electronic_dielectric_constant": 5.14, "static_dielectric_constant": 9.89, "mean_born_charges_e": {"N": -2.62, "O": -2.2, "Si": 2.86}}, "run_times": ["r²SCAN+rVV10 relaxation, perturbation theory with a field and Allen–Feldman sums in our DFT code (102 atoms): 566 s on 16 vCPUs (AMD EPYC)."]}